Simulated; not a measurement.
{"formula": "LaYS3", "space_group": "Pnma", "property": "band gap", "method": {"name": "HSE06, without phonons or spin–orbit coupling, but for the values that name the coupling", "program": "dft", "known_error": "In our tests on 150 semiconductors to which it gave 1 to 4 eV, HSE06 missed the measured gap by 0.3 eV on average, and was up to about 1 eV too narrow in ionic ones."}, "notes": ["Coordinates of k are in the reciprocal axes of the conventional cell."], "caution": "The crystal's structure or ground state is in some doubt; see the notes after the results.", "structure": {"cell": {"a": 7.493, "b": 4.056, "c": 15.453}, "sites": [["La", "4c", 0.1425, 0.25, 0.1999], ["Y", "4c", 0.2716, 0.25, 0.9565], ["S", "4c", 0.0127, 0.25, 0.3961], ["S", "4c", 0.1517, 0.25, 0.7851], ["S", "4c", 0.372, 0.25, 0.5599]], "relaxed_in": "r²SCAN", "starting_structure": "a calculated one from the Alexandria database"}, "values": {"band_gap_eV": 1.62, "gap_type": "direct", "valence_top_at": "Γ", "conduction_bottom_at": "Γ", "least_direct_gap_eV": 1.62, "band_gap_with_spin_orbit_eV": 1.61}, "measured": ["Measured on LaS3Y (P21/m): band gap 2.0 eV (at an unstated temperature)."], "ground_state": {"method": "r²SCAN", "program": "dft", "energy_above_hull_meV_per_atom": 8, "band_gap_eV": 1.2, "magnetic_order": "none"}, "notes_on_the_results": {"notes": ["The valence bands are as high at a point near k = (0.42, 0, 0), to within 0.01 eV.", "The gap with spin–orbit coupling is HSE06's, less the 0.01 eV that the coupling takes from the gap in r²SCAN on this structure.", "The remaining notes are on the crystal's structure and ground state.", "The crystal lies 8 meV per atom above another structure of this formula, one from the Materials Project in space group P2_1/m."]}, "run_times": {"this_property": ["HSE06 single point with band energies (20 atoms, 32 k-points, bands at 3 k-points): 35 s on 32 vCPUs (AMD EPYC).", "r²SCAN+SOC single point with band energies (20 atoms, 24 k-points, with a search for the band edges over many further k-points): 26 s on 16 vCPUs (AMD EPYC).", "Together these used 26 vCPU-minutes.", "Of these, the runs added for a study of the band edges with spin–orbit coupling (methods run: r²SCAN+SOC) used 6.9 vCPU-minutes.", "A calculation may also rest on runs that weren't added for it."]}}